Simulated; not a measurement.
{"formula": "Rb2NaHoF6", "space_group": "I4/m", "property": "dielectric response", "method": {"name": "r²SCAN perturbation theory, at 0 K", "program": "our DFT code", "known_error": "In our tests against measurements, in r²SCAN, electronic permittivities of main-group and closed-shell compounds were typically 4% too high (65 crystals), and static ones under 20 were 4% off (85, mostly measured at room temperature), but no tested crystal had 4f in the core without being an oxide."}, "notes": ["The indices and the reflectance, at normal incidence, hold well below the gap and above the vibrations, and the polarisability is by Clausius and Mossotti's relation. A single permittivity is a mean over directions, and the single index and the reflectance follow from the mean electronic permittivity. The principal indices are listed lowest first, and the birefringence is their spread.", "Tensors have x along a and y in the plane of a and b, and a Born tensor is that of the atom at its site's listed position, with a row for each direction of the field. An element's sites are numbered in the structure's order.", "The listed frequencies are harmonic, at Γ and transverse, with each degenerate set given once. Stability away from Γ wasn't calculated.", "The remaining notes are on the crystal's structure and ground state.", "Ho is calculated as trivalent, with its 4f electrons held in the core, so their moment and levels are left out. Its PAW file is pslibrary's, regenerated with an added f projector that was set by agreement with VASP.", "The gap in r²SCAN is usually too narrow, but the 4f levels that are left out, above all Pr's and Tb's, can really lie inside a wide gap, and make the real one narrower still."], "caution": "Some of these results are doubtful; see the notes after them.", "values": {"static_permittivity": 8.74, "electronic_permittivity": 2.06, "ionic_permittivity": 6.68, "refractive_index": 1.44, "principal_refractive_indices": [1.435, 1.435, 1.437], "birefringence": 0.002, "reflectance_below_the_gap": 0.032, "electronic_polarisability_Å3_per_formula_unit": 10.6, "static_permittivity_tensor": [[9.06, 0, 0], [0, 9.06, 0], [0, 0, 8.1]], "electronic_permittivity_tensor": [[2.06, 0, 0], [0, 2.06, 0], [0, 0, 2.06]], "born_charges_e": [{"site": "Rb", "mean": 1.21, "tensor": [[1.2, -0.01, 0], [0.01, 1.2, 0], [0, 0, 1.22]]}, {"site": "Na", "mean": 1.13, "tensor": [[1.13, 0.02, 0], [-0.02, 1.13, 0], [0, 0, 1.13]]}, {"site": "Ho", "mean": 3.36, "tensor": [[3.36, 0.01, 0], [-0.01, 3.36, 0], [0, 0, 3.36]]}, {"site": "F1", "mean": -1.15, "tensor": [[-0.95, 0, 0], [0, -0.95, 0], [0, 0, -1.56]]}, {"site": "F2", "mean": -1.15, "tensor": [[-1.33, -0.3, 0], [-0.3, -1.16, 0], [0, 0, -0.96]]}], "infrared_active_frequencies_cm-1": [77, 86, 111, 158, 160, 227, 231, 407, 407], "permittivity_that_each_adds": [2.76, 1.02, 0.0, 1.44, 0.77, 0.06, 0.12, 0.17, 0.34], "other_optical_frequencies_cm-1": [26, 57, 73, 78, 118, 205, 208, 409, 410, 505], "highest_polar_longitudinal_frequency_cm-1": 468}, "structure": {"cell": {"a": 6.21, "c": 8.842}, "sites": [["Rb", "4d", 0, 0.5, 0.25], ["Na", "2a", 0, 0, 0], ["Ho", "2b", 0, 0, 0.5], ["F", "4e", 0, 0, 0.2569], ["F", "8h", 0.2311, 0.2824, 0]], "relaxed_in": "r²SCAN", "starting_structure": "a calculated one from the Materials Project"}, "ground_state": {"method": "r²SCAN", "program": "our DFT code", "energy_above_hull_meV_per_atom": 0, "magnetic_order_without_4f_moments": "none"}, "notes_on_the_results": {"notes": ["Of the 6.68 that the ions add to the mean permittivity, 2.76 comes from the vibration at 77 cm⁻¹ (kinetic energy 62% Rb, 22% F and 15% Ho), 1.44 from that at 158 cm⁻¹ (67% F and 31% Ho) and 1.02 from that at 86 cm⁻¹ (63% Rb, 18% F and 17% Ho). The polar vibrations' mean frequency, weighted by what each adds and taken over inverse squares, is 97 cm⁻¹.", "The lowest optical vibration's kinetic energy is 97% F, and the highest one's 100% F.", "The lowest vibration at Γ, at 26 cm⁻¹, is too near zero to tell whether the crystal would distort.", "The structure's symmetry forbids piezoelectricity."]}, "run_times": {"this_property": ["Our DFT code, r²SCAN DFPT Γ-point phonons, permittivity and Born charges with their ground state (10 atoms, 4×4×4 k-mesh): 1.8 min on 16 vCPUs (AMD EPYC)."]}}